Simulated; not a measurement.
{"material": "amorphous SiO₂/largely crystalline HfO₂ with an oxide layer of 75% Sc and 25% Zr", "family": "dipole layers between amorphous silica and largely crystalline hafnia", "design": {"dopant": "Sc", "codopant": "Zr", "share": 25}, "added_cations_1e14_per_cm2": {"Sc": 5.44, "Zr": 1.81}, "method": "Learned potentials made this structure. NEP89 quenched the two films, and PET-MAD relaxed them, and then, with every mass set to 25 u, melted the middle of the stack at 5000 K, held it at 3200 K for 4.5 ps, cooled it to 1400 K in 9 ps and then to 100 K, and relaxed it. r²SCAN at 500 eV (PAW, Γ point, dipole correction) then relaxed it for up to 12 steps, towards 0.12 eV/Å. Atoms tagged 0 stayed where the potentials put them, and those tagged 2 moved as one body. The undoped stacks' and crystalline oxides' values were calculated beforehand in the DFT code, with the same PAW files. A threshold shift is the vacuum step of a blank, which is the same stack with a layer of HfO₂, less this stack's.", "check_against_measurements": "This method missed its check: for six elements, differences between mean shifts were 0.32 V off, where 0.25 was allowed and predicting no change gives 0.44. That supports a large change's direction, and not its size. The other quantities are unchecked. Measured with Sc alone, in other stacks: −0.05 V for a whole film of its oxide, with fixed charge taken out (Adachi et al., ECS Transactions 11(4), 157, 2007). No measured shift was compared for Zr.", "limits": "There is no silicon channel, gate metal or fixed charge, and the layer was put at the interface by hand. The potentials have no explicit long-range electrostatics. PET-MAD's energies favour large dipoles more than r²SCAN's do, so it probably exaggerates differences between layers. The slab's free faces can set its gap. The melt's height is fixed by an assumed volume for each oxide, which the added thickness mostly repeats.", "note": "This is one small glass. Its step scatters from glass to glass by 0.6 to 1.2 V, depending on the layer, so only the mean of many is a prediction. A state's shares are as the DFT code divides it among the atoms, and another division would give other shares.", "zero_of_the_shifts": "The blank only adds HfO₂ to HfO₂, which should shift nothing, yet its vacuum step lies 0.26 ± 0.05 V from that of the stack with no layer, for an unknown cause. So the zero of these shifts is unsure by about that much, and those from the blank were mostly more negative than the measured ones. This layer's mean shift is negative from the blank and positive from the stack with no layer, so the calculation doesn't show which way it moves a threshold.", "threshold_shift_of_all_cells_V": {"mean": -0.124, "standard_error": 0.065, "cells": 127, "mean_from_the_stack_with_no_layer": 0.14}, "r2SCAN": {"vacuum_step_hafnia_less_silica_eV": -0.184, "slab_gap_eV": 3.782, "highest_filled_state_shares": {"O": 0.96, "Si": 0.0, "Hf": 0.04, "Sc": 0.0, "Zr": 0.0}, "lowest_empty_state_shares": {"O": 0.26, "Si": 0.01, "Hf": 0.07, "Sc": 0.58, "Zr": 0.09}, "threshold_shift_V": -1.456, "largest_force_left_eV_per_angstrom": 0.706, "dopants": {"Sc": {"effective_coordination_number": 5.3, "oxygen_bond_angstrom": 2.093, "share_of_its_oxygens_on_Si": 0.39, "share_of_its_oxygens_on_Hf": 0.61}, "Zr": {"effective_coordination_number": 4.01, "oxygen_bond_angstrom": 1.999, "share_of_its_oxygens_on_Si": 0.38, "share_of_its_oxygens_on_Hf": 0.38}}, "Si_O_Si_bridges": 42, "oxygens_on_one_Si": 12, "O_O_bonds": 0}, "HSE06_on_that_structure": {"vacuum_step_hafnia_less_silica_eV": -0.205, "slab_gap_eV": 4.975}, "structure_from_the_learned_potentials": {"cell_angstrom": [10.5, 10.5, 29.0], "elements": "O O Si O Si O Si O O O O Si O Si O O Si O O O O O O Si O O O O Si O O O Si Si Si O O Si O O Si O Si O O Si Si O O Si O Si Si O Si Si O O O O O O O O O O O Si O O Si Si O O Hf Hf O O O Hf Hf O O O O Hf Hf O Hf O Hf Hf O O O O O O O Hf Hf O O O O O O O O O Hf Hf O O O Hf Hf O O Hf O Hf O O O O Hf O Hf Hf O Hf Hf O O O O O Hf O Hf O O O O O Sc O Zr O Sc Sc O O O O Sc O Sc Zr O O Sc O O", "tags": "000011001110110101010000001100001000010110110011101011110100011001001010111221221112122122212111212211112111122112121222212221112221122212121221111111111111111111111", "positions_angstrom": [[2.664, 7.051, 7.55], [5.564, 3.476, 8.021], [6.219, 0.589, 7.051], [2.446, 10.055, 8.961], [5.822, 6.966, 13.908], [7.26, 10.498, 10.515], [6.163, 3.412, 6.521], [1.375, 8.033, 5.517], [8.247, 0.983, 13.9], [6.583, 6.675, 10.046], [9.205, 8.8, 11.969], [8.824, 4.387, 7.339], [5.37, 7.036, 12.34], [5.386, 2.554, 11.365], [7.292, 1.156, 8.163], [0.142, 6.68, 12.304], [5.41, 6.345, 6.027], [3.957, 6.884, 10.0], [6.736, 7.254, 5.718], [0.404, 0.155, 10.277], [0.376, 8.959, 7.769], [8.032, 5.595, 8.019], [9.531, 3.603, 8.579], [0.558, 3.048, 8.601], [3.46, 4.846, 8.6], [6.916, 9.828, 6.317], [5.684, 2.918, 12.874], [6.702, 2.529, 10.422], [0.179, 8.973, 6.17], [4.008, 6.889, 5.333], [3.392, 2.081, 8.621], [5.607, 4.732, 5.703], [10.006, 5.683, 13.409], [7.649, 8.38, 6.509], [3.836, 6.4, 8.477], [9.908, 4.815, 6.198], [5.872, 1.86, 6.054], [0.062, 1.626, 10.869], [5.21, 6.528, 7.626], [0.814, 8.225, 10.258], [6.766, 4.83, 15.551], [7.77, 8.082, 8.119], [5.302, 7.33, 10.767], [9.133, 6.89, 10.091], [9.162, 8.438, 5.871], [3.307, 0.58, 7.999], [7.879, 6.798, 9.089], [0.09, 2.001, 12.451], [9.605, 6.406, 14.857], [0.934, 4.253, 6.093], [0.606, 4.632, 14.063], [4.21, 3.451, 8.885], [7.622, 1.397, 9.743], [2.861, 9.521, 14.48], [0.958, 9.493, 9.25], [5.872, 10.171, 11.233], [0.987, 2.714, 5.471], [4.391, 3.481, 10.513], [1.383, 4.032, 7.622], [1.86, 5.415, 5.459], [4.829, 0.07, 7.747], [0.981, 2.778, 10.127], [9.057, 1.796, 10.303], [2.594, 0.757, 6.544], [7.766, 3.491, 6.539], [7.224, 7.787, 14.229], [0.278, 0.039, 5.664], [2.464, 6.873, 5.93], [5.184, 8.932, 10.525], [0.528, 1.597, 7.853], [10.071, 7.673, 11.156], [1.073, 1.298, 6.323], [8.164, 4.02, 15.34], [7.235, 0.384, 16.528], [8.992, 5.286, 19.509], [2.453, 8.674, 23.246], [0.983, 8.677, 21.853], [7.627, 10.335, 19.547], [8.954, 8.685, 21.645], [2.455, 1.672, 23.246], [8.634, 8.587, 19.546], [10.141, 10.327, 20.002], [2.581, 6.604, 16.655], [1.308, 10.425, 23.667], [0.922, 4.961, 17.481], [2.454, 5.17, 23.243], [10.371, 3.423, 22.13], [7.386, 2.123, 18.52], [7.708, 5.176, 23.23], [3.752, 6.923, 23.616], [5.117, 6.924, 22.14], [3.588, 1.674, 19.532], [3.751, 10.423, 23.621], [10.198, 6.885, 19.899], [4.491, 9.021, 17.648], [9.165, 9.379, 15.197], [8.954, 1.674, 21.648], [7.181, 4.766, 18.754], [0.986, 5.173, 21.847], [5.115, 10.424, 22.143], [3.322, 8.383, 16.079], [6.081, 9.844, 12.813], [4.93, 10.416, 19.991], [4.924, 1.017, 15.016], [3.7, 8.678, 21.66], [2.052, 7.663, 19.245], [9.778, 3.414, 19.879], [3.056, 1.91, 13.356], [4.992, 3.163, 20.039], [6.23, 8.676, 21.847], [5.118, 3.423, 22.14], [2.875, 4.551, 17.191], [2.67, 3.049, 18.471], [6.232, 1.672, 21.853], [4.935, 7.25, 19.906], [10.373, 6.925, 22.129], [3.616, 8.769, 19.58], [9.005, 6.928, 23.598], [6.562, 10.422, 23.665], [7.707, 8.676, 23.232], [8.958, 5.176, 21.645], [8.99, 0.765, 15.877], [1.307, 3.424, 23.667], [9.003, 10.427, 23.608], [3.704, 1.671, 21.659], [2.411, 0.03, 19.269], [8.967, 1.542, 19.498], [9.798, 8.581, 17.877], [7.709, 1.673, 23.236], [10.369, 10.427, 22.133], [3.752, 3.42, 23.616], [6.168, 10.424, 18.124], [5.829, 3.336, 18.265], [6.232, 5.176, 21.846], [6.562, 3.428, 23.661], [1.31, 6.922, 23.661], [7.128, 8.366, 17.887], [9.002, 3.426, 23.601], [0.838, 7.087, 17.861], [3.704, 5.17, 21.66], [6.163, 6.564, 18.491], [0.986, 1.676, 21.851], [6.564, 6.926, 23.66], [7.633, 6.868, 19.901], [8.878, 4.735, 12.762], [4.858, 1.507, 17.933], [1.421, 2.786, 14.064], [4.829, 0.937, 11.32], [8.102, 9.484, 13.448], [9.954, 1.095, 17.676], [8.423, 7.606, 16.254], [8.888, 2.905, 13.518], [6.87, 6.171, 16.462], [5.769, 3.667, 16.124], [9.304, 6.078, 17.485], [10.185, 2.43, 15.159], [4.604, 2.896, 14.586], [4.672, 5.153, 17.98], [0.74, 10.144, 18.271], [4.071, 0.194, 13.572], [1.532, 8.91, 16.899], [4.698, 7.572, 14.856], [10.019, 4.687, 16.021], [6.046, 5.363, 14.186], [2.85, 3.587, 15.443]]}, "structure_after_r2SCAN": {"cell_angstrom": [10.5, 10.5, 29.0], "elements": "O O Si O Si O Si O O O O Si O Si O O Si O O O O O O Si O O O O Si O O O Si Si Si O O Si O O Si O Si O O Si Si O O Si O Si Si O Si Si O O O O O O O O O O O Si O O Si Si O O Hf Hf O O O Hf Hf O O O O Hf Hf O Hf O Hf Hf O O O O O O O Hf Hf O O O O O O O O O Hf Hf O O O Hf Hf O O Hf O Hf O O O O Hf O Hf Hf O Hf Hf O O O O O Hf O Hf O O O O O Sc O Zr O Sc Sc O O O O Sc O Sc Zr O O Sc O O", "tags": "000011001110110101010000001100001000010110110011101011110100011001001010111221221112122122212111212211112111122112121222212221112221122212121221111111111111111111111", "positions_angstrom": [[2.664, 7.051, 7.55], [5.564, 3.476, 8.021], [6.219, 0.589, 7.051], [2.446, 10.055, 8.961], [5.939, 6.617, 13.679], [7.364, 10.417, 10.475], [6.163, 3.412, 6.521], [1.375, 8.033, 5.517], [8.14, 0.876, 13.659], [6.629, 6.55, 10.009], [9.336, 8.661, 11.984], [8.824, 4.387, 7.339], [5.322, 6.985, 12.221], [5.255, 2.316, 11.365], [7.292, 1.156, 8.163], [0.321, 6.468, 12.126], [5.41, 6.345, 6.027], [3.92, 6.856, 9.999], [6.736, 7.254, 5.718], [0.296, 0.055, 10.145], [0.376, 8.959, 7.769], [8.032, 5.595, 8.019], [9.531, 3.603, 8.579], [0.558, 3.048, 8.601], [3.46, 4.846, 8.6], [6.916, 9.828, 6.317], [5.371, 2.384, 12.942], [6.688, 2.415, 10.571], [0.179, 8.973, 6.17], [4.008, 6.889, 5.333], [3.392, 2.081, 8.621], [5.607, 4.732, 5.703], [10.176, 5.39, 13.142], [7.649, 8.38, 6.509], [3.836, 6.4, 8.477], [9.908, 4.815, 6.198], [5.872, 1.86, 6.054], [0.066, 1.514, 10.756], [5.21, 6.528, 7.626], [0.931, 8.162, 10.237], [6.727, 4.344, 15.043], [7.77, 8.082, 8.119], [5.34, 7.244, 10.658], [9.211, 6.89, 10.022], [9.162, 8.438, 5.871], [3.307, 0.58, 7.999], [7.928, 6.792, 9.081], [0.13, 1.726, 12.338], [9.699, 6.059, 14.584], [0.934, 4.253, 6.093], [0.722, 4.288, 13.809], [4.21, 3.451, 8.885], [7.612, 1.364, 9.761], [2.642, 8.411, 13.712], [0.988, 9.416, 9.221], [5.926, 10.053, 11.079], [0.987, 2.714, 5.471], [4.4, 3.398, 10.515], [1.383, 4.032, 7.622], [1.86, 5.415, 5.459], [4.829, 0.07, 7.747], [0.996, 2.706, 10.104], [9.048, 1.823, 10.295], [2.594, 0.757, 6.544], [7.766, 3.491, 6.539], [7.297, 7.486, 13.989], [0.278, 0.039, 5.664], [2.464, 6.873, 5.93], [5.327, 8.814, 10.289], [0.528, 1.597, 7.853], [10.189, 7.577, 11.128], [1.073, 1.298, 6.323], [8.163, 3.597, 14.883], [6.916, -0.144, 15.912], [9.027, 4.794, 19.056], [2.467, 8.157, 22.759], [0.996, 8.16, 21.366], [7.59, 9.981, 18.823], [8.967, 8.168, 21.158], [2.469, 1.155, 22.758], [8.572, 8.162, 19.087], [10.099, 9.84, 19.516], [2.538, 6.038, 16.247], [1.321, 9.908, 23.18], [0.871, 4.458, 17.206], [2.468, 4.653, 22.756], [10.384, 2.906, 21.643], [7.828, 1.841, 17.443], [7.721, 4.659, 22.743], [3.766, 6.406, 23.129], [5.131, 6.408, 21.653], [3.658, 1.132, 19.07], [3.765, 9.906, 23.134], [10.191, 6.406, 19.455], [4.392, 8.407, 17.198], [9.061, 9.322, 15.064], [8.968, 1.158, 21.161], [7.193, 4.238, 18.425], [1.0, 4.656, 21.36], [5.129, 9.907, 21.656], [3.23, 7.783, 15.566], [6.0, 9.661, 12.644], [4.947, 9.871, 19.474], [4.343, -0.228, 14.898], [3.713, 8.161, 21.173], [2.013, 7.161, 18.811], [9.788, 2.904, 19.422], [2.877, 1.164, 13.226], [5.177, 2.538, 19.524], [6.243, 8.159, 21.36], [5.132, 2.906, 21.653], [2.835, 4.032, 16.934], [2.656, 2.563, 18.23], [6.245, 1.156, 21.366], [4.912, 6.706, 19.427], [10.386, 6.408, 21.642], [3.578, 8.241, 19.125], [9.018, 6.411, 23.111], [6.575, 9.905, 23.178], [7.72, 8.159, 22.745], [8.971, 4.66, 21.158], [8.656, 0.776, 15.736], [1.321, 2.908, 23.18], [9.016, 9.91, 23.122], [3.717, 1.154, 21.172], [2.439, -0.47, 18.751], [9.008, 1.061, 18.962], [9.75, 8.083, 17.466], [7.723, 1.156, 22.749], [10.383, 9.91, 21.646], [3.765, 2.903, 23.129], [5.984, 9.698, 17.48], [5.973, 2.813, 17.738], [6.245, 4.659, 21.359], [6.576, 2.911, 23.174], [1.323, 6.405, 23.174], [7.078, 7.843, 17.43], [9.016, 2.909, 23.114], [0.786, 6.586, 17.449], [3.717, 4.654, 21.173], [6.17, 6.012, 18.058], [0.999, 1.159, 21.364], [6.577, 6.409, 23.173], [7.644, 6.397, 19.432], [9.06, 4.498, 12.407], [4.921, 1.041, 17.382], [1.416, 2.356, 13.906], [4.792, 0.732, 10.988], [8.063, 9.351, 13.363], [10.068, 0.617, 17.25], [8.428, 7.2, 15.874], [8.923, 2.668, 13.151], [6.871, 5.612, 16.047], [5.785, 3.124, 15.607], [9.256, 5.605, 17.094], [10.178, 2.176, 14.956], [4.48, 1.809, 14.662], [4.725, 4.522, 17.55], [0.747, 9.624, 17.779], [3.737, -0.631, 13.136], [1.476, 8.367, 16.429], [4.841, 6.981, 14.747], [10.005, 4.24, 15.682], [6.22, 5.025, 13.667], [2.87, 2.897, 15.305]]}, "run_times": ["melt and quench of 2 cells with the learned potential PET-MAD, 64 runs (165 atoms): 1,986 to 4,777 s each on 4 vCPUs (AMD EPYC, Intel Xeon).", "r²SCAN relaxation, 128 runs (165 atoms): 116 to 967 s each on 16 vCPUs (AMD EPYC, Intel Xeon).", "HSE06 single point, 4 runs (165 atoms): 430 to 681 s each on 16 vCPUs (AMD EPYC)."]}